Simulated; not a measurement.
{"formula": "YBi3S6", "space_group": "P2_1/m", "property": "Bader charges", "method": {"name": "r²SCAN+rVV10, with Bader's analysis of the density", "program": "our DFT code", "known_error": "In our tests on over 100 crystals, our DFT code's and VASP's mean charges of an element differed by 0.01 e in the median, and by about 0.3 e at most, in perchlorates, where our DFT code's match a calculation with all the electrons."}, "notes": ["Sites are numbered by element in the order of the structure's list, and are given only where an element's atoms differ by 0.05 e or more.", "A Bader charge is not an oxidation state: in a salt it's usually smaller, and in an alloy it also counts how the atoms share the space.", "Our own script averages the atoms' charges, and gives any maximum of the density on a bond between two like atoms of a non-metal or metalloid to those atoms.", "The values leave out spin–orbit coupling.", "The remaining notes are on the crystal's structure and ground state.", "Without spin–orbit coupling, the gap in r²SCAN+rVV10 of a compound of Pb, Bi or Po can be far wider than the real one, as it is in PbTe and Bi₂Te₃.", "With spin–orbit coupling a gap in r²SCAN+rVV10 is usually too narrow, so it needn't be nearer the real one than the gap without."], "values": {"mean_charges_e": {"Y": 2.04, "Bi": 1.36, "S": -1.02}, "charges_of_unlike_sites_e": {"S1": -0.87, "S2": -0.96, "S3": -0.92, "S4": -1.1, "S5": -1.08, "S6": -1.2}, "mean_basin_volumes_Å3": {"Y": 14.7, "Bi": 22.8, "S": 27.9}}, "structure": {"cell": {"a": 11.54, "b": 3.937, "c": 11.412, "beta": 104.89}, "sites": [["Y", "2e", 0.1848, 0.25, 0.0367], ["Bi", "2e", 0.334, 0.25, 0.4236], ["Bi", "2e", 0.589, 0.25, 0.1548], ["Bi", "2e", 0.9865, 0.25, 0.6936], ["S", "2e", 0.1174, 0.25, 0.4669], ["S", "2e", 0.254, 0.25, 0.8075], ["S", "2e", 0.5951, 0.25, 0.4167], ["S", "2e", 0.6198, 0.25, 0.9331], ["S", "2e", 0.7897, 0.25, 0.7707], ["S", "2e", 0.9598, 0.25, 0.1046]], "relaxed_in": "r²SCAN+rVV10", "starting_structure": "a calculated one from the Alexandria database"}, "ground_state": {"method": "r²SCAN+rVV10", "program": "our DFT code", "energy_above_hull_meV_per_atom": 19, "magnetic_order": "none"}, "run_times": {"this_property": ["Our DFT code, r²SCAN+rVV10 single point with Bader charges (20 atoms, 80 k-points): 18 s on 16 vCPUs (AMD EPYC)."]}}